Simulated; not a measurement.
{"formula": "Sc4Nb2Ga3C3", "space_group": "C2/c", "property": "Bader charges", "method": {"name": "r²SCAN, with Bader's analysis of the density", "program": "our DFT code", "known_error": "In our tests on over 100 crystals, our DFT code's and VASP's mean charges of an element differed by 0.01 e in the median, and by about 0.3 e at most, in perchlorates, where our DFT code's match a calculation with all the electrons."}, "notes": ["A Bader charge is not an oxidation state: in a salt it's usually smaller, and in an alloy it also counts how the atoms share the space.", "Our own script averages the atoms' charges, and gives any maximum of the density on a bond between two like atoms of a non-metal or metalloid to those atoms.", "Electrons between the atoms, as in an electride, count as an atom's unless the density has a maximum there."], "values": {"mean_charges_e": {"Sc": 1.62, "Nb": 1.36, "Ga": -1.03, "C": -2.04}, "mean_basin_volumes_Å3": {"Sc": 10.8, "Nb": 14.2, "Ga": 25.2, "C": 14.9}}, "structure": {"cell": {"a": 9.803, "b": 5.656, "c": 14.251, "beta": 103.76}, "sites": [["Sc", "8f", 0.1152, 0.0757, 0.0946], ["Sc", "8f", 0.2139, 0.0889, 0.4055], ["Nb", "8f", 0.0606, 0.4127, 0.922], ["Ga", "4e", 0, 0.8603, 0.25], ["Ga", "8f", 0.1374, 0.4467, 0.2485], ["C", "4c", 0.25, 0.25, 0], ["C", "8f", 0.0793, 0.262, 0.5]], "relaxed_in": "r²SCAN", "starting_structure": "a calculated one from the Open Quantum Materials Database"}, "ground_state": {"method": "r²SCAN", "program": "our DFT code", "energy_above_hull_meV_per_atom": 28, "magnetic_order": "none"}, "run_times": {"this_property": ["Our DFT code, r²SCAN single point with Bader charges (24 atoms, 243 k-points): 33 s on 16 vCPUs (AMD EPYC)."]}}